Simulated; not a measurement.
{"formula": "Cu7Ag", "space_group": "P4/mmm", "property": "Bader charges", "method": {"name": "r²SCAN, with Bader's analysis of the density", "program": "our DFT code", "known_error": "In our tests on over 100 crystals, our DFT code's and VASP's mean charges of an element differed by 0.01 e in the median, and by about 0.3 e at most, in perchlorates, where our DFT code's match a calculation with all the electrons."}, "notes": ["A Bader charge is not an oxidation state: in a salt it's usually smaller, and in an alloy it also counts how the atoms share the space.", "Our own script averages the atoms' charges, and gives any maximum of the density on a bond between two like atoms of a non-metal or metalloid to those atoms.", "Electrons between the atoms, as in an electride, count as an atom's unless the density has a maximum there."], "structure": {"cell": {"a": 5.216, "c": 3.587}, "sites": [["Cu", "1a", 0, 0, 0], ["Cu", "2f", 0, 0.5, 0], ["Cu", "4k", 0.24, 0.24, 0.5], ["Ag", "1c", 0.5, 0.5, 0]], "relaxed_in": "r²SCAN", "starting_structure": "a calculated one from the Open Quantum Materials Database"}, "values": {"mean_charges_e": {"Cu": 0.03, "Ag": -0.18}, "mean_basin_volumes_Å3": {"Cu": 11.7, "Ag": 15.3}}, "ground_state": {"method": "r²SCAN", "program": "our DFT code", "energy_above_hull_meV_per_atom": 58, "magnetic_order": "none"}, "notes_on_the_results": {"notes": ["The remaining notes are on the crystal's structure and ground state.", "Another structure of this formula, one from OQMD in space group Pmmm, lies 7 meV per atom below the crystal."]}, "run_times": {"this_property": ["Our DFT code, r²SCAN single point with Bader charges (8 atoms, 882 k-points): 28 s on 4 vCPUs (AMD EPYC)."]}}